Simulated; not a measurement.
{"formula": "NiCd", "space_group": "Fd-3m", "property": "magnetic ordering temperature, exchange couplings and magnons", "method": {"name": "r²SCAN linear response, with a classical Monte Carlo", "program": "The DFT code and UppASD 6.0.2"}, "notes": ["The spins are turned slightly, with all the electrons free to relax, and the energy is mapped on E = −Σ J e·e over pairs of unit vectors, so a positive J favours parallel spins.", "The Curie–Weiss temperature is much rougher than an ordering temperature, and can have the wrong sign where couplings compete.", "A coupling's neighbours are the number of such pairs that an atom of its first site has, on average.", "An element's sites are numbered as they come in the structure.", "The remaining notes are on the crystal's structure and ground state.", "r²SCAN can give a metal moments that are too large, or that the real one lacks, and can choose the wrong order."], "caution": "Some of these results are doubtful; see the notes after them.", "structure": {"origin_choice": 2, "cell": {"a": 11.349}, "sites": [["Ni", "16c", 0, 0, 0], ["Ni", "32e", 0.202, 0.202, 0.202], ["Cd", "48f", 0.4268, 0.125, 0.125]], "relaxed_in": "r²SCAN", "starting_structure": "a measured one from the Crystallography Open Database"}, "values": {"curie_temperature_K": 209, "mean_field_temperature_K": 394, "curie_weiss_temperature_K": 381, "model_keeps_the_order": true, "magnon_bandwidth_meV": 691, "mean_spins_with_what_they_induce_μB": {"Ni1": 0.62, "Ni2": 0.41}, "chief_couplings": [{"pair": "Ni1–Ni2", "distance_Å": 2.42, "neighbours": 6, "J_meV": 20.3}, {"pair": "Ni1–Ni2", "distance_Å": 3.97, "neighbours": 2, "J_meV": 2.8}, {"pair": "Ni1–Ni2", "distance_Å": 5.3, "neighbours": 6, "J_meV": -0.7}, {"pair": "Ni2–Ni2", "distance_Å": 2.47, "neighbours": 3, "J_meV": 8.0}, {"pair": "Ni2–Ni2", "distance_Å": 4.16, "neighbours": 6, "J_meV": 0.26}, {"pair": "Ni2–Ni2", "distance_Å": 4.84, "neighbours": 3, "J_meV": 2.8}, {"pair": "Ni2–Ni2", "distance_Å": 5.55, "neighbours": 3, "J_meV": 1.8}, {"pair": "Ni2–Ni2", "distance_Å": 8.02, "neighbours": 6, "J_meV": 1.0}, {"pair": "Ni2–Ni2", "distance_Å": 8.02, "neighbours": 6, "J_meV": -0.1}, {"pair": "Ni1–Ni1", "distance_Å": 4.01, "neighbours": 6, "J_meV": 0.02}]}, "ground_state": {"method": "r²SCAN", "program": "dft", "energy_above_hull_meV_per_atom": 15, "magnetic_order": "ferromagnetic"}, "notes_on_the_results": {"notes": ["In this calculation it is a metal.", "All of one atom's couplings add up to: Ni1 +113, Ni2 +95.5 meV. The model fades them out between 12 and 24 Å, and each sum is of the faded ones, though the chief couplings are given whole.", "In the model this order is stable against every small turn, so no spiral, canting or other order lies lower. But the DFT code, with all the couplings that its k-mesh gives and none faded out, warned that the order is unstable. So it is doubtful that the order holds, though the model keeps it.", "Moments this small change their size as they turn, which the model leaves out, so the temperatures may be wrong by a factor of two or more.", "The magnons are from linear spin-wave theory without anisotropy, and the stiffness D of ħω = Dq² is 193 meV Å². That is an exchange stiffness A of 1.2 pJ/m. But the long waves depend too much on distant couplings for that to be given as a value. The higher magnons would be broadened by the electrons' spin flips. The model holds these small moments at a fixed size, so its magnons may be far off.", "The response is on a k-mesh of 216 points, with a smearing of 0.1 eV.", "A metal's distant couplings converge slowly. In our test on 142 metals of up to 16 atoms, by the force theorem, a k-mesh 1.5 times as fine, with the couplings faded out by 36 Å, changed the mean-field temperature by a median 1%. It changed those stiffnesses and magnon speeds that we would give as values by a median 3%, and one in ten by over 14%, and it reversed the order's stability against small turns in 9 of the metals.", "The remaining notes are on the crystal's structure and ground state.", "Learned potentials relaxed some other structures of this formula and put them higher, and DFT didn't calculate them, so one may still be lower."]}, "run_times": {"this_property": ["r²SCAN single point (24 atoms, 4×4×4 k-mesh, spin-polarised, light settings): 23 s on 4 vCPUs (Intel Xeon).", "r²SCAN single point with exchange couplings (24 atoms, 6×6×6 k-mesh, spin-polarised): 17 min on 16 vCPUs (Intel Xeon).", "UppASD, classical Heisenberg Monte Carlo temperature scan with the model's ground state and spin waves (12 spins and 11,288 couplings per cell, supercells of some thousands of spins): 9.1 min on 4 vCPUs (Intel Xeon).", "Together these used 5.1 vCPU-hours."]}}